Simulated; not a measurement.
{"formula": "Cu(HSeO3)2·2H2O", "space_group": "P2_1/c", "property": "lattice thermal conductivity", "of": {"temperature_K": 600}, "method": {"name": "the phonons' Boltzmann equation with three-phonon, four-phonon and isotope scattering but none by spins, and wave-like tunnelling between branches, on forces from r²SCAN+rVV10", "program": "The DFT code, phono3py 4.13 and FourPhonon 1.3, with our own scripts for the force constants", "known_error": "In our tests near 300 K, some in PBEsol, crystals that were too anharmonic for this method or had imaginary modes came out at 0.3 to 4 times the measured value."}, "notes": ["The crystal is taken as perfectly ordered, and any mixing of its elements on one kind of site, as in a solid solution, would usually lower the conductivity, and greatly if their masses differ widely.", "The forces are those of the antiferromagnetic state that was calculated, at 0 K. Heat that the spins carry is left out, and so is their scattering of phonons. That scattering would lower the lattice's part, above all where the spins are disordered. In our test at 300 K, MnF₂, MnO and MnTe, and NiO and Fe₂O₃ with a U, came out at 0.7 to 1.4 times their measured conductivities, but Cr₂O₃ at 3.4 times.", "An element's sites are numbered in the order in which the structure lists them.", "Wavevectors q are in the reciprocal axes of the conventional cell.", "The remaining notes are on the crystal's structure and ground state.", "Without a U, the gap in r²SCAN+rVV10 of a compound with moments on an open d shell can be several times too narrow.", "r²SCAN+rVV10 can choose the wrong magnetic order, or give one to a crystal that really has none."], "caution": "Some of these results are doubtful; see the notes after them.", "values": {"conductivity_W_per_m_K": null}, "structure": {"cell": {"a": 6.176, "b": 6.095, "c": 9.068, "beta": 91.03}, "sites": [["Cu", "2a", 0, 0, 0], ["H", "4e", 0.2288, 0.0397, 0.4651], ["H", "4e", 0.3533, 0.199, 0.5719], ["H", "4e", 0.4109, 0.2309, 0.8375], ["Se", "4e", 0.2389, 0.7263, 0.2413], ["O", "4e", 0.1045, 0.5399, 0.6996], ["O", "4e", 0.208, 0.7215, 0.4264], ["O", "4e", 0.2753, 0.1917, 0.477], ["O", "4e", 0.5085, 0.668, 0.7488]], "relaxed_in": "r²SCAN+rVV10", "starting_structure": "a calculated one from the Materials Project"}, "ground_state": {"method": "r²SCAN+rVV10", "program": "dft", "energy_above_hull_meV_per_atom": 0, "magnetic_order": "antiferromagnetic"}, "notes_on_the_results": {"notes": ["The conductivity isn't settled, since the calculation gives its phonons a mean width of 29.8% of their frequencies, counting none as over 100%, which is too wide for the method, whose limit is 8%. That width may be the method's error, since the crystal has stiff bonds, with phonons up to 3586 cm⁻¹, and where such bonds swing, as in a molecular ion, this method can overstate four-phonon scattering. Without four-phonon scattering, whose calculated rates are unsure once they are so high, the mean width would be 6.3%. The fitted force constants give no imaginary phonon.", "Much of the heat would pass by tunnelling between modes, which this method overestimates in a crystal of weakly bound layers, chains or molecules. The solution itself came to 1.85 W/(m K), as a mean over directions. That and the figures below may be far off, and count as no values. In our tests, crystals that were too anharmonic mostly came out at 0.4 to 0.9 times their measured conductivities, but CuI at 4 times. The force constants were fitted to the forces in 70 randomly displaced supercells, with Born charges found by perturbation theory with PBEsol+U, on the crystal as relaxed in that, with a U of 7 eV on Cu.", "By direction, the solution came to 1.41 W/(m K) along a, 1.90 along b and 2.23 along c, and its principal values are 1.33, 1.90 and 2.31. The lowest lies 16° from a. The lowest isn't settled, since much of it is tunnelling between modes, which this method overestimates across weakly bound layers or chains.", "The heat capacity is 3.14 MJ/(m³ K). In displacements as large as classical thermal motion's, the cubic forces are 25% of the harmonic ones. The strongest bonds set that figure, which says little of a loosely held atom. Over all the modes, most of which carry little heat, the phonons' widths are on average 29.8% of their frequencies, and would be 6.3% without four-phonon scattering. Four-phonon collisions make 33% of the scattering of those that carry the heat.", "Half of the heat is carried by phonons below 41 cm⁻¹, and nine tenths below 203, in a spectrum that reaches 3586 and whose widest gap runs from 1638 to 2871. Half is carried by free paths of over 4.3 nm, in modes that hold 0.53% of the heat capacity. Half is carried by phonons that are faster than 2.1 km/s, and half by those that live longer than 2.2 ps. These medians follow whichever modes still carry the heat, so more scattering can raise them.", "By frequency, in steps of 50 cm⁻¹ from zero, the shares of the heat are 64, 17, 5, 3, 4 and 2%, with 5% above 300. By branch, counted from the lowest at each wavevector, the first 6 carry 20, 30, 21, 3, 4 and 2%, and the other 96 together 21%.", "These are the 8 modes with the largest shares of the heat on this mesh of 175 wavevectors, each with its number of equivalent wavevectors, its frequency, speed and lifetime, and their joint share: branch 2 at q = (0, 1/7, 0), ×2, 21 cm⁻¹, 2.7 km/s, 9.7 ps, 4.1%; branch 3 at q = (0, 0, 1/5), ×2, 33 cm⁻¹, 4.4 km/s, 3.9 ps, 4.0%; branch 2 at q = (0, 0, 1/5), ×2, 17 cm⁻¹, 2.3 km/s, 13 ps, 3.7%; branch 2 at q = (0, 1/7, 1/5), ×4, 26 cm⁻¹, 2.5 km/s, 5.6 ps, 3.5%; branch 3 at q = (1/5, 0, 0), ×2, 38 cm⁻¹, 3.3 km/s, 3.7 ps, 3.5%; branch 3 at q = (0, 1/7, 1/5), ×4, 43 cm⁻¹, 3.5 km/s, 2.7 ps, 3.4%; branch 1 at q = (0, 0, 1/5), ×2, 16 cm⁻¹, 2.2 km/s, 12 ps, 3.2%; branch 2 at q = (1/5, 1/7, 0), ×4, 31 cm⁻¹, 2.2 km/s, 4.2 ps, 2.8%. The modes nearest Γ also stand for the longer waves that the mesh misses, so their shares, and those of the lowest frequencies, depend on the mesh. The four-phonon rates are sampled at random, so the lifetime and share of a mode that is scattered mostly that way can be far off.", "It would be 13% higher without four-phonon scattering, the same with one isotope of each element, and the same by relaxation times. Tunnelling between modes gives 79% of it, or 1.5 W/(m K), which is left out of the shares of the heat above. Our own correction for the longest sound waves, which phono3py's mesh samples poorly, gives 4% of the conductivity. In grains of 100 nm, whose walls scatter every phonon, it is 1.82 W/(m K), or 98% as much. That includes 1.5 W/(m K) of tunnelling, which was calculated again with the walls' scattering added to the modes' widths. Of the heat in those grains, tunnelling aside, half is carried below 43 cm⁻¹ and nine tenths below 214, and the lowest three branches carry 68%. Tunnelling isn't calculated again for the mean values without four-phonon scattering and with one isotope of each element, but is held at 1.5 W/(m K).", "By the fitted force constants, the lowest optical mode at Γ is 81 cm⁻¹, with 52% of its kinetic energy on Cu and 38% on O (19% on O4); and the lowest mode of the waves that double the cell, at q = (0, 0, 1/2), is 34 cm⁻¹, with 51% of its kinetic energy on Se, 35% on O (12% on O4) and 13% on Cu. Under 40 cm⁻¹ the fit can be off by tens of cm⁻¹, and can hide a weak instability. A mode can be low because its atoms are heavy, so these shares needn't show which atom is held most loosely.", "At 600 K its phonons are strongly damped. Heat then also shifts their frequencies, which is left out, and can change the value by a third or more. The widths and the four-phonon share may be too high, and the conductivity too low, since the crystal has stiff bonds, with phonons up to 3586 cm⁻¹, and where such bonds swing, as in a molecular ion, this method can overstate four-phonon scattering. Hydrogen's zero-point motion is large, and its effect on the force constants is left out. In our test, r²SCAN gave LiH 1.5 times its measured conductivity, and NaH 3 times a pressed pellet's.", "A separate calculation of its harmonic spectrum, by frozen waves, found no imaginary mode at its own wavevectors."]}, "run_times": {"this_property": ["Drawing of randomly displaced supercells: 4 s on 4 vCPUs (Intel Xeon).", "r²SCAN+rVV10 single point, 74 runs (spin-polarised): from 24 s (136 atoms, 4 k-points) to 3.4 min (170 atoms, 12 k-points) on 16 vCPUs (Intel Xeon), summing to 89 min.", "PBEsol+U single point, 2 runs (34 atoms, 24 k-points, spin-polarised): 9 to 15 s each on 16 vCPUs (Intel Xeon).", "PBEsol+U search for the lowest filling of the orbitals (34 atoms, 8 k-points, spin-polarised, light settings): 36 s on 4 vCPUs (Intel Xeon).", "PBEsol+U relaxation, 2 runs (34 atoms, spin-polarised): 37 s (24 k-points, 12 steps) and 48 s (120 k-points, 2 steps) on 16 vCPUs (Intel Xeon).", "PBEsol+U single point with band energies, 2 runs (34 atoms, 120 k-points, spin-polarised): 54 s (bands at 67 k-points) and 65 s (bands at 126 k-points) on 16 vCPUs (Intel Xeon).", "PBEsol+U DFPT permittivity and Born charges with their ground state (34 atoms, 48 k-points, further k-points of its own for the field's response, spin-polarised): 1.7 min on 16 vCPUs (Intel Xeon).", "phono3py and FourPhonon, phonon Boltzmann transport with three-phonon scattering and randomly sampled four-phonon processes, after a fit of force constants to given forces (34 atoms, 175 three-phonon q-points): 14 min on 16 vCPUs (AMD EPYC).", "Together these used 29 vCPU-hours."]}}